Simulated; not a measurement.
{"formula": "La3BiSe6", "space_group": "Cmc2_1", "property": "surface energy and band edges", "of": {"face": "(0 1 0)", "termination": "Bi, with 3 Se at 1.28 Å and 3 La at 3.24 Å beneath it as cut"}, "method": {"name": "r²SCAN+rVV10 on a slab, with HSE06 for the band edges that are marked so", "program": "dft", "known_error": "In our tests on ten faces, ionisation energies were on average 0.4 eV off in HSE06 and 0.8 in r²SCAN, and up to 1.1 and 1.7 too low (MgO), and seven faces' affinities 0.3 and 0.4 eV off on average, and up to 0.9 and 1.2; the surface energy is untested."}, "notes": ["The band edges are the crystal's own, and leave out the face's states in the gap.", "The cut isn't flat, but goes round some atoms.", "The cut breaks 7.1 Bi–Se (2.84 to 3.27 Å) and 7.1 La–Se (3.04 to 3.15 Å) bonds per nm², for the two new faces together.", "The slab is bare and stoichiometric. A learned potential (PET-OMat) chose its cut and starting positions, from which r²SCAN+rVV10 relaxed it, with its middle held. A reconstruction may have been missed.", "The remaining notes are on the crystal's structure and ground state.", "Without spin–orbit coupling, the gap in r²SCAN+rVV10 of a compound of Pb, Bi or Po can be far wider than the real one, as it is in PbTe and Bi₂Te₃.", "With spin–orbit coupling a gap in r²SCAN+rVV10 is usually too narrow, so it needn't be nearer the real one than the gap without."], "caution": "Some of these results are doubtful; see the notes after them.", "values": {"surface_energy_J_per_m2": 0.7, "ionisation_energy_eV": 5.88, "electron_affinity_eV": 4.27, "ionisation_energy_hse06_eV": 6.08, "electron_affinity_hse06_eV": 4.05, "gap_at_face_eV": 0.59, "filled_surface_states_above_valence_top_eV": 0.3, "empty_surface_states_below_conduction_bottom_eV": 0.72, "tensile_surface_stress_averaged_over_directions_N_per_m": -0.1, "outer_atoms_move_out_from_slab_middle_A": {"Bi": -1.6}}, "structure": {"cell": {"a": 11.533, "b": 14.451, "c": 7.329}, "sites": [["La", "4a", 0, 0.0972, 0], ["La", "8b", 0.185, 0.3992, 0.0965], ["Bi", "4a", 0, 0.324, 0.6147], ["Se", "4a", 0, 0.2675, 0.2442], ["Se", "4a", 0, 0.4919, 0.855], ["Se", "8b", 0.1645, 0.0303, 0.2957], ["Se", "8b", 0.1686, 0.2369, 0.8104]], "relaxed_in": "r²SCAN+rVV10", "starting_structure": "a calculated one from the Alexandria database", "slab": {"atoms": 60, "thickness_A": 21.7, "surface_cell": {"a": 7.33, "b": 11.53, "gamma": 90.0}}}, "ground_state": {"method": "r²SCAN+rVV10", "program": "dft", "energy_above_hull_meV_per_atom": 58, "magnetic_order": "none"}, "notes_on_the_results": {"notes": ["Relaxing moves Bi atoms by up to 1.8 Å, so the values are of a face that has rearranged, and may no longer end as it was cut.", "The values leave out spin–orbit coupling, which takes the crystal's gap from 1.61 to 1.34 eV, and can move both band edges.", "Another cut of this face gives 0.64 J/m².", "The remaining notes are on the crystal's structure and ground state.", "The ground state's band edges weren't searched for again with spin–orbit coupling, so its gap with that may be too wide."]}, "run_times": {"this_property": ["The learned potential PET-OMat, first guess at the structure, which DFT may not use (20 atoms): 14 s on 4 vCPUs (AMD EPYC).", "The learned potential PET-OMat, screening and relaxations of candidate slabs, 4 runs (at most 128 atoms): from 59 s (1 face) to 8.3 min (13 faces) on 16 vCPUs (AMD EPYC), summing to 14 min.", "r²SCAN+rVV10 relaxation in a fixed cell, 8 runs (cell with vacuum): from 61 s (60 atoms, 6 k-points, 4 steps) to 2.9 min (60 atoms, 6 k-points, 7 steps) on 16 vCPUs (Intel Xeon), summing to 16 min.", "r²SCAN+rVV10 single point, 22 runs: from 16 s (40 atoms, 4 k-points, cell with vacuum) to 19 min (120 atoms, 15 k-points, cell with vacuum) on 16 vCPUs (Intel Xeon), summing to 56 min.", "r²SCAN+rVV10 single point, 4 runs (20 atoms): from 38 s (3×3×3 k-mesh) to 69 s (30 k-points) on 4 vCPUs (Intel Xeon), summing to 3.4 min.", "r²SCAN+rVV10 single point (120 atoms, 15 k-points, cell with vacuum): 12 min on 32 vCPUs (Intel Xeon).", "r²SCAN+rVV10 single point with band energies, 4 runs (60 atoms, cell with vacuum): from 3.0 min (9 k-points, bands at 14 k-points) to 5.4 min (12 k-points, bands at 14 k-points) on 16 vCPUs (Intel Xeon), summing to 18 min.", "r²SCAN+rVV10 single point with band energies, 2 runs (20 atoms, bands at 1 k-point): 36 s (16 k-points) and 45 s (3×3×3 k-mesh) on 4 vCPUs (Intel Xeon).", "HSE06 single point with band energies (20 atoms, 16 k-points, bands at 3 k-points): 37 s on 32 vCPUs (AMD EPYC).", "HSE06 single point, 4 runs (40 atoms, cell with vacuum): from 2.4 min (4 k-points) to 9.1 min (6 k-points) on 16 vCPUs (Intel Xeon), summing to 18 min.", "Together these used 40 vCPU-hours.", "These runs were for 8 cuts of its faces together."]}}